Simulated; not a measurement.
{"formula": "Ca6Ga5Al", "space_group": "Cmmm", "property": "Bader charges", "method": {"name": "r²SCAN, with Bader's analysis of the density", "program": "our DFT code", "known_error": "In our tests on over 100 crystals, our DFT code's and VASP's mean charges of an element differed by 0.01 e in the median, and by about 0.3 e at most, in perchlorates, where our DFT code's match a calculation with all the electrons."}, "notes": ["A Bader charge is not an oxidation state: in a salt it's usually smaller, and in an alloy it also counts how the atoms share the space.", "Our own script averages the atoms' charges, and gives any maximum of the density on a bond between two like atoms of a non-metal or metalloid to those atoms.", "Electrons between the atoms, as in an electride, count as an atom's unless the density has a maximum there."], "values": {"mean_charges_e": {"Ca": 1.3, "Ga": -1.32, "Al": -1.15}, "mean_basin_volumes_Å3": {"Ca": 14.8, "Ga": 34.0, "Al": 34.2}}, "structure": {"cell": {"a": 5.163, "b": 15.512, "c": 7.321}, "sites": [["Ca", "4k", 0, 0, 0.2443], ["Ca", "8n", 0, 0.3312, 0.2493], ["Ga", "2b", 0.5, 0, 0], ["Ga", "4i", 0, 0.166, 0], ["Ga", "4j", 0, 0.1612, 0.5], ["Al", "2c", 0.5, 0, 0.5]], "relaxed_in": "r²SCAN", "starting_structure": "a calculated one from the Alexandria database"}, "ground_state": {"method": "r²SCAN", "program": "our DFT code", "energy_above_hull_meV_per_atom": 74, "magnetic_order": "none"}, "run_times": {"this_property": ["Our DFT code, r²SCAN single point with Bader charges (12 atoms, 320 k-points): 12 s on 16 vCPUs (AMD EPYC)."]}}